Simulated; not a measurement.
{"formula": "Cu2HfSe3", "space_group": "C2/m", "property": "point defect", "of": {"defect": "Br on Se's site", "site": ["Se", "4i", 0.4161, 0, 0.6451]}, "method": {"name": "HSE06 supercell at one k-point, with the atoms held where r²SCAN left them after a search in PBEsol, and corrected for its size", "program": "VASP 6.6.1, with our DFT code for the band gap and the permittivities, and pydefect 0.10.1 for the correction"}, "notes": ["Charges from +1 to −1 were calculated, in a supercell of 48 atoms whose images lie 10.3 Å apart. There, at one mean-value k-point, away from Γ, VASP relaxed twelve defect structures with PBEsol, and then, with r²SCAN, the best at each charge that the defect held. A relaxation stops, often at its first step in the second functional, once it is predicted to gain under 4 meV more in the first or 8 meV in the second, and that gain is counted. One that runs out of steps may have up to 50 meV left. The size correction (after Kumagai and Oba) uses a static permittivity of 10 to 22 by axis. Of three sites it is on the one that is lowest at a charge of +1, by 0.17 and 0.46 eV in PBEsol. Its other charges were started only there, and on another site its levels may differ.", "Only the nearest neighbours are listed, so longer bonds may be left out.", "A shallow level's depth isn't the hybrid's own, since the model takes its mass and permittivity from the study in r²SCAN.", "The remaining notes are on the crystal's structure and ground state.", "r²SCAN puts Cu's and Ag's filled d levels too high, so such a compound's gap is typically 0.6 to 1.1 eV too narrow, and can close."], "caution": "Some of these results are doubtful; see the notes after them.", "values": {"host_band_gap_eV": 1.27, "stable_charges": [1, 0], "transition_levels": [{"charges": "+1/0", "above_valence_band_eV": 1.21, "below_conduction_band_eV": 0.06, "kind": "shallow donor"}]}, "structure": {"cell": {"a": 19.151, "b": 3.855, "c": 6.842, "beta": 96.83}, "sites": [["Cu", "4i", 0.045, 0, 0.1596], ["Cu", "4i", 0.2906, 0, 0.5587], ["Hf", "4i", 0.3524, 0, 0.9525], ["Se", "4i", 0.0848, 0, 0.8328], ["Se", "4i", 0.2459, 0, 0.2153], ["Se", "4i", 0.4161, 0, 0.6451]], "relaxed_in": "r²SCAN", "starting_structure": "a calculated one, made by putting other elements into a structure from the Materials Project or the Crystallography Open Database and relaxing it with the learned potential PET-OMat"}, "ground_state": {"method": "r²SCAN", "program": "our DFT code", "energy_above_hull_meV_per_atom": 0, "magnetic_order": "none"}, "notes_on_the_results": {"notes": ["VASP then ran HSE06 on two of the defect's structures and on the perfect cell, with the atoms held. Those are the states that were stable in r²SCAN or might become so, and the hybrid hasn't tested any other charge. The valence-band top is the perfect cell's highest level, moved by r²SCAN's step from its k-point to the true top, and the gap of 1.3 eV is HSE06's by our DFT code. These values leave out spin–orbit coupling, which narrows the ground state's gap by 0.04 eV.", "As the Fermi level rises through the gap, the defect's charge goes from +1 to 0. (+1/0) is shallow: no deeper state of its electron was found, and a hydrogen-like model with a calculated band mass of 0.8 free-electron masses binds it by roughly 0.057 eV. No negative state was found to be stable in the gap.", "Counting from the valence-band top, the study from r²SCAN's energies, in the same gap, has (+1/0) shallow, about 0.057 eV from the conduction-band bottom by a hydrogen-like model.", "At a charge of +1, it has 3 Cu at 2.52 to 2.57 Å and 1 Hf at 2.65 Å, where Se had 3 Cu at 2.41 Å and 1 Hf at 2.55 Å.", "At a charge of −1 the extra electrons spread widely from each of the search's usual starting structures that settled in PBEsol, whose conduction band lies too low. A DX centre isn't ruled out."], "on_the_method": {"known_error": "Twenty donors' levels were 0.13 eV from measured ones on average, but the eight deeper than 0.1 eV were 0.3 off and the worst 1.2."}}, "run_times": {"this_property": ["Our DFT code, r²SCAN single point (12 atoms, 36 k-points): 31 s on 4 vCPUs (Intel Xeon).", "Our DFT code, HSE06 single point with band energies (12 atoms, 64 k-points, bands at 3 k-points): 5.1 min on 16 vCPUs (Intel Xeon).", "Our DFT code, r²SCAN single point with band energies (12 atoms, 100 k-points, bands at 4 k-points): 23 s on 4 vCPUs (Intel Xeon).", "Our DFT code, r²SCAN DFPT Γ-point phonons, permittivity and Born charges with their ground state (12 atoms, 135 k-points, 600-point k-mesh for the density and further k-points of its own for the field's response): 11 min on 16 vCPUs (Intel Xeon).", "pydefect, finite-size charge corrections, 13 runs: 2 to 3 s each on 4 vCPUs, summing to 29 s.", "Its runs, timed or not, include those on the perfect crystal, and the semilocal search for the defect's structures."]}}